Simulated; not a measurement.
{"formula": "K4Er3TmTe8", "space_group": "R-3m", "property": "relaxed structure and formation energy", "method": {"name": "r²SCAN+rVV10", "program": "our DFT code"}, "notes": ["A learned potential took the relaxation's first steps, and DFT finished it. No distortion of lower symmetry was looked for, except any that an order of spins or orbitals brings, so the crystal may be unstable against one.", "The values with spin–orbit coupling rest on a further run, with no atom moved. All the others leave it out. In our tests on six compounds, our DFT code and VASP differed by 0.01 eV per atom on average in the coupling's effect on the formation energy.", "The hull is built from a list of measured and predicted phases of these elements, in the same method. Most of those were relaxed by a learned potential and then loosely by DFT, which in a few left the potential's cell as it was.", "A label such as K1 counts that element's sites, in the structure's order.", "The formation energy is relative to bcc K, hcp Er (taken without spin, though weak 5d moments would lower that metal by about 20 meV per atom in r²SCAN with 4f frozen), hcp Tm (taken without spin, though weak 5d moments would lower that metal by about 25 meV per atom in r²SCAN with 4f frozen) and trigonal Te.", "Our list of phases has no other structure of this formula, so none was compared.", "Er and Tm are calculated as trivalent, with their 4f electrons held in the core, so those moments and levels are left out. Their PAW files are pslibrary's, regenerated with an added f projector that was set by agreement with VASP.", "Holding 4f in the core leaves false steps in formation energy from one lanthanide to the next. The energy above the hull mostly cancels these steps. A frozen 4f shell overstates the lanthanides' contraction. In our r²SCAN tests against measured cells, insulators' volumes were typically 2% too large with Pr or Nd and 1 to 2% too small with Dy to Tm, against 0.5% too large with Y, La or Lu. Tm's empty 4f level may really lie below the conduction band, and narrow the gap.", "The gap in r²SCAN+rVV10 is typically 20 to 30% too narrow, by our tests.", "With spin–orbit coupling a gap in r²SCAN+rVV10 is usually too narrow, so it needn't be nearer the real one than the gap without.", "Its values with spin–orbit coupling are our DFT code's without it, plus the changes that VASP finds in r²SCAN, since our DFT code can't add it with our PAW files that hold 4f electrons in the core."], "caution": "Some of these results are doubtful; see the notes after them.", "values": {"formation_energy_eV_per_atom": -1.636, "energy_above_hull_meV_per_atom": 0, "band_gap_eV": 1.59, "density_g_per_cm3": 5.61, "volume_Å3_per_atom": 34.19, "magnetic_order_without_4f_moments": "none", "formation_energy_with_spin_orbit_eV_per_atom": -1.621, "band_gap_with_spin_orbit_eV": 1.28, "dimensions_of_bonding": 3, "is_polar": false, "nearest_neighbours_Å": {"Er–Te": 3.06, "Tm–Te": 3.06, "K–Te": 3.47}, "neighbours": {"K1": "6 Te at 3.48 Å [KTe₆ octahedron, angles 79 to 101°]", "K2": "6 Te at 3.47 Å [KTe₆ octahedron, angles 79 to 101°]", "Er": "6 Te at 3.06 Å [ErTe₆ octahedron]", "Tm": "6 Te at 3.06 Å [TmTe₆ octahedron]", "Te1": "3 Er at 3.06 Å and 3 K at 3.47 Å", "Te2": "1 Tm at 3.06 Å, 2 Er at 3.06 Å and 3 K (2 at 3.47 and 1 at 3.48 Å)"}, "lowest_mixture_of_other_formulas": [{"formula": "KErTe2", "space_group": "R-3m", "share_of_atoms": 0.75, "formation_energy_eV_per_atom": -1.638, "structure_is_from": "the Materials Project"}, {"formula": "KTmTe2", "space_group": "R-3m", "share_of_atoms": 0.25, "formation_energy_eV_per_atom": -1.629, "structure_is_by_analogy": true}], "energy_above_that_mixture_meV_per_atom": 0}, "structure": {"cell": {"a": 8.833, "c": 24.283}, "sites": [["K", "3a", 0, 0, 0], ["K", "9e", 0.5, 0, 0], ["Er", "9d", 0.5, 0, 0.5], ["Tm", "3b", 0, 0, 0.5], ["Te", "6c", 0, 0, 0.2365], ["Te", "18h", 0.1662, 0.8338, 0.5697]], "relaxed_in": "r²SCAN+rVV10", "before_relaxation": {"source": "a calculated one from the Alexandria database", "space_group": "R-3m", "cell": {"a": 8.927, "c": 24.712}, "sites": [["K", "3a", 0, 0, 0], ["K", "9e", 0.5, 0, 0], ["Er", "9d", 0.5, 0, 0.5], ["Tm", "3b", 0, 0, 0.5], ["Te", "6c", 0, 0, 0.2356], ["Te", "18h", 0.1662, 0.8338, 0.5688]]}}, "notes_on_the_results": {"notes": ["Through its 6 Te, Er shares edges with 4 Er and 2 Tm. Through its 6 Te, Tm shares edges with 6 Er. That count leaves out K.", "No moments survive from a start with parallel spins.", "Whether the band gap is direct is left open, since the calculated cell is nearly 4 copies of a smaller one, whose bands it folds together.", "In VASP's r²SCAN, the gap with spin–orbit coupling is 1.31 eV, against 1.62 eV without it. Its band edges weren't searched for again with spin–orbit coupling, so its gap with that may be too wide."], "on_the_method": {"known_error": "On compounds with a large volume per atom in our tests, it missed measured formation enthalpies by 0.06 eV per atom and volumes by 1.7% on average. Its competing phases and elements may have used any of our builds. Put on one zero, their energies agreed within 0.13 meV per atom in nine of ten, but about one magnetic run in fifty ended in another state."}}, "run_times": {"relaxation_and_ground_state": ["The learned potential PET-OMat, first guess at the structure, which DFT may not use (16 atoms): 11 s on 4 vCPUs (AMD EPYC).", "Our DFT code, r²SCAN+rVV10 single point (16 atoms, 25 k-points, spin-polarised): 37 s on 4 vCPUs (Intel Xeon).", "Our DFT code, r²SCAN+rVV10 single point (16 atoms, 108 k-points): 10 s on 16 vCPUs (Intel Xeon).", "Our DFT code, r²SCAN+rVV10 relaxation (16 atoms, 25 k-points, 5 steps): 10 s on 16 vCPUs (Intel Xeon).", "Our DFT code, r²SCAN+rVV10 single point with band energies (16 atoms, 25 k-points, bands at 28 k-points): 11 s on 16 vCPUs (Intel Xeon).", "Our DFT code, r²SCAN+rVV10 single point with band energies (16 atoms, 25 k-points, bands at 3 k-points): 15 s on 4 vCPUs (Intel Xeon)."]}}